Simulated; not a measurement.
{"formula": "W2RhPt", "space_group": "P4/mmm", "property": "Bader charges", "method": {"name": "r²SCAN, with Bader's analysis of the density", "program": "our DFT code", "known_error": "In our tests on over 100 crystals, our DFT code's and VASP's mean charges of an element differed by 0.01 e in the median, and by about 0.3 e at most, in perchlorates, where our DFT code's match a calculation with all the electrons."}, "notes": ["A Bader charge is not an oxidation state: in a salt it's usually smaller, and in an alloy it also counts how the atoms share the space.", "Our own script averages the atoms' charges, and gives any maximum of the density on a bond between two like atoms of a non-metal or metalloid to those atoms.", "Electrons between the atoms, as in an electride, count as an atom's unless the density has a maximum there.", "The values leave out spin–orbit coupling."], "values": {"mean_charges_e": {"W": 0.77, "Rh": -0.49, "Pt": -1.04}, "mean_basin_volumes_Å3": {"W": 13.8, "Rh": 14.8, "Pt": 17.3}}, "structure": {"cell": {"a": 3.845, "c": 4.04}, "sites": [["W", "2e", 0, 0.5, 0.5], ["Rh", "1a", 0, 0, 0], ["Pt", "1c", 0.5, 0.5, 0]], "relaxed_in": "r²SCAN", "starting_structure": "a calculated one from the Alexandria database"}, "ground_state": {"method": "r²SCAN", "program": "our DFT code", "energy_above_hull_meV_per_atom": 34, "magnetic_order": "none"}, "notes_on_the_results": {"notes": ["The remaining notes are on the crystal's structure and ground state.", "Another structure of this formula, one from Alexandria in space group Pmm2, lies 20 meV per atom below the crystal."]}, "run_times": {"this_property": ["Our DFT code, r²SCAN single point with Bader charges (4 atoms, 3,528 k-points): 25 s on 4 vCPUs (Intel Xeon)."]}}